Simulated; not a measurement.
{"formula": "AsSBr", "space_group": "P2_1/c", "property": "phonon spectrum", "method": {"name": "harmonic phonons by finite displacements in r²SCAN+rVV10", "program": "The DFT code for the forces and phonopy 4.13 for the interpolation, with our own scripts for the force constants and sums", "known_error": "In our tests of r²SCAN on insulators without moments, the highest optical frequency at Γ, without any longitudinal shift, was typically 1.3% from the measured one (91 crystals) and the entropy at 298 K 1.2% (62), with nine in ten within about 6 and 4%, but one soft polar mode was 30% too low."}, "notes": ["The force constants are from frozen waves at 8 distinct wavevectors, on a superlattice that is at least 8 Å across.", "The LO–TO splitting is from Born charges and ε∞ found by perturbation theory with r²SCAN.", "The optical frequencies at Γ are without the shift of the longitudinal modes.", "The sums over the modes are given whether or not the crystal survives to each temperature, and leave out anharmonicity and thermal expansion.", "An instability between the calculated wavevectors could be missed, as could a weak one to a uniform strain.", "The Debye temperature is that of a Debye spectrum with the same mean frequency, and can lie far from the usual one, which rests on the sound waves.", "The dispersion's lines are in the reciprocal axes of the conventional cell, and run from Γ up to the wave that doubles the primitive cell. A point with * is interpolated, which is least sure for the lowest branches, and can make a real mode imaginary. At ζ = 0 the longitudinal modes have their shift for that direction. On a superlattice under 10 Å across, a low mode with * can be off by half or more, as one was in our test of HfVGe.", "Wavevectors q are in the reciprocal axes of the conventional cell.", "The remaining notes are on the crystal's structure and ground state.", "The gap in r²SCAN+rVV10 is typically 20 to 30% too narrow, by our tests."], "caution": "Some of these results are doubtful; see the notes after them.", "values": {"has_imaginary_modes": false, "highest_frequency_cm-1": 385, "optical_frequencies_at_gamma_cm-1": [35, 41, 42, 59, 66, 73, 74, 82, 90, 91, 93, 102, 105, 139, 144, 146, 146, 170, 171, 191, 196, 207, 212, 222, 235, 300, 302, 331, 337, 359, 361, 376, 380], "highest_longitudinal_frequency_at_gamma_cm-1": 385, "frequencies_at_zone_boundary_cm-1": {"q = (1/2, 0, 1/2)": [24, 24, 30, 30, 44, 44, 55, 55, 74, 74, 87, 87, 92, 92, 104, 104, 141, 141, 147, 147, 171, 171, 194, 194, 210, 210, 227, 227, 301, 301, 334, 334, 360, 360, 382, 382], "q = (0, 0, 1/2)": [27, 27, 31, 31, 44, 44, 60, 60, 72, 72, 84, 84, 90, 90, 104, 104, 142, 142, 146, 146, 169, 169, 194, 194, 218, 218, 234, 234, 300, 300, 340, 340, 360, 360, 379, 379], "q = (1/2, 0, 0)": [29, 31, 32, 37, 49, 50, 53, 60, 69, 72, 85, 87, 87, 88, 102, 104, 142, 142, 144, 149, 169, 173, 192, 196, 218, 219, 225, 226, 298, 302, 335, 336, 359, 361, 377, 384], "q = (1/2, 1/2, 0)": [42, 42, 60, 60, 62, 62, 67, 67, 83, 83, 87, 87, 92, 92, 101, 101, 130, 130, 136, 136, 173, 173, 179, 179, 215, 215, 218, 218, 323, 323, 329, 329, 368, 368, 371, 371], "q = (1/2, 1/2, 1/2)": [46, 46, 58, 58, 62, 62, 70, 70, 82, 82, 83, 83, 94, 94, 99, 99, 130, 130, 136, 136, 174, 174, 178, 178, 214, 214, 221, 221, 324, 324, 327, 327, 368, 368, 371, 371], "q = (0, 1/2, 1/2)": [52, 52, 53, 53, 61, 61, 67, 67, 84, 84, 85, 85, 95, 95, 98, 98, 133, 133, 133, 133, 175, 175, 178, 178, 216, 216, 218, 218, 324, 324, 328, 328, 368, 368, 372, 372], "q = (0, 1/2, 0)": [53, 53, 55, 55, 62, 62, 68, 68, 79, 79, 85, 85, 92, 92, 101, 101, 130, 130, 136, 136, 172, 172, 181, 181, 216, 216, 219, 219, 324, 324, 328, 328, 368, 368, 372, 372]}, "dispersion_cm-1": {"(ζ, 0, 0)": {"ζ = 0": [0, 0, 0, 35, 41, 43, 59, 66, 74, 74, 82, 90, 91, 93, 102, 105, 140, 144, 146, 146, 170, 171, 191, 196, 212, 218, 222, 235, 300, 302, 335, 337, 359, 361, 378, 380], "ζ = 1/4*": [21, 21, 30, 36, 41, 43, 56, 64, 72, 74, 84, 86, 89, 92, 103, 104, 141, 142, 145, 148, 170, 171, 194, 194, 213, 219, 224, 233, 300, 301, 336, 337, 359, 361, 378, 382], "ζ = 1/2": [29, 31, 32, 37, 49, 50, 53, 60, 69, 72, 85, 87, 87, 88, 102, 104, 142, 142, 144, 149, 169, 173, 192, 196, 218, 219, 225, 226, 298, 302, 335, 336, 359, 361, 377, 384]}, "(0, ζ, 0)": {"ζ = 0": [0, 0, 0, 35, 41, 43, 59, 66, 73, 74, 82, 90, 93, 94, 102, 109, 139, 144, 146, 149, 171, 184, 191, 196, 207, 212, 222, 248, 302, 328, 331, 337, 359, 363, 376, 380], "ζ = 1/4*": [28, 33, 37, 47, 54, 60, 62, 65, 72, 78, 83, 85, 86, 96, 99, 105, 139, 139, 140, 144, 178, 180, 184, 187, 215, 217, 223, 231, 313, 328, 329, 331, 363, 364, 374, 378], "ζ = 1/2": [53, 53, 55, 55, 62, 62, 68, 68, 79, 79, 85, 85, 92, 92, 101, 101, 130, 130, 136, 136, 172, 172, 181, 181, 216, 216, 219, 219, 324, 324, 328, 328, 368, 368, 372, 372]}, "(0, 0, ζ)": {"ζ = 0": [0, 0, 0, 35, 41, 43, 59, 66, 74, 76, 82, 90, 91, 95, 102, 105, 140, 144, 146, 146, 170, 171, 191, 196, 212, 222, 232, 235, 300, 302, 337, 342, 359, 361, 378, 380], "ζ = 1/4*": [14, 18, 26, 36, 37, 46, 59, 64, 73, 74, 82, 89, 90, 92, 103, 105, 141, 143, 146, 146, 169, 170, 192, 195, 214, 221, 232, 235, 300, 301, 338, 341, 359, 361, 378, 380], "ζ = 1/2": [27, 27, 31, 31, 44, 44, 60, 60, 72, 72, 84, 84, 90, 90, 104, 104, 142, 142, 146, 146, 169, 169, 194, 194, 218, 218, 234, 234, 300, 300, 340, 340, 360, 360, 379, 379]}}, "density_of_states": {"bin_width_cm-1": 20, "percent_of_modes": [1, 5, 10, 10, 14, 4, 6, 5, 6, 5, 6, 5, 0, 0, 0, 3, 8, 1, 10, 1]}, "mean_frequency_cm-1": 168, "mean_frequency_by_element_cm-1": {"As": 161, "S": 244, "Br": 98}, "debye_temperature_of_the_mean_frequency_K": 322, "widest_gap_cm-1": 50, "branch_groups": [{"branches": 16, "range_cm-1": [0, 109], "kinetic_energy_percent": {"Br": 59, "As": 31, "S": 11}}, {"branches": 4, "range_cm-1": [129, 149], "kinetic_energy_percent": {"As": 48, "S": 38, "Br": 14}}, {"branches": 4, "range_cm-1": [168, 196], "kinetic_energy_percent": {"S": 52, "As": 30, "Br": 18}}, {"branches": 4, "range_cm-1": [207, 248], "kinetic_energy_percent": {"As": 52, "Br": 32, "S": 16}}, {"branches": 4, "range_cm-1": [298, 342], "kinetic_energy_percent": {"S": 74, "As": 25}}, {"branches": 4, "range_cm-1": [359, 385], "kinetic_energy_percent": {"S": 76, "As": 23}}], "zero_point_energy_meV_per_atom": 31.2, "vibrational_free_energy_meV_per_atom": {"50 K": 30, "100 K": 24, "200 K": 1, "298 K": -33, "600 K": -179, "1000 K": -431}, "vibrational_entropy_J_per_K_mol_atoms": {"50 K": 6.5, "100 K": 15.3, "200 K": 28.5, "298 K": 37.4, "600 K": 54.2, "1000 K": 66.7}, "isochoric_heat_capacity_J_per_K_mol_atoms": {"50 K": 9.5, "100 K": 16.0, "200 K": 21.4, "298 K": 23.2, "600 K": 24.5, "1000 K": 24.8}, "isochoric_specific_heat_at_298_K_J_per_g_K": 0.372, "mean_on_site_force_constant_N_per_m": {"As": 160, "S": 136, "Br": 60}, "rms_displacement_along_one_axis_at_298_K_Å": {"As": 0.141, "S": 0.145, "Br": 0.158}, "rms_displacement_along_one_axis_at_0_K_Å": {"As": 0.049, "S": 0.058, "Br": 0.054}, "rms_displacement_by_axis_at_298_K_Å": {"As": {"a": 0.143, "b": 0.145, "c": 0.125}, "S": {"a": 0.138, "b": 0.161, "c": 0.14}, "Br": {"a": 0.173, "b": 0.166, "c": 0.153}}}, "structure": {"cell": {"a": 8.374, "b": 4.098, "c": 12.841, "beta": 134.98}, "sites": [["As", "4e", 0.0032, 0.1555, 0.3615], ["S", "4e", 0.2191, 0.0388, 0.3192], ["Br", "4e", 0.3052, 0.4824, 0.5789]], "relaxed_in": "r²SCAN+rVV10", "starting_structure": "a calculated one from the Open Quantum Materials Database"}, "ground_state": {"method": "r²SCAN+rVV10", "program": "dft", "energy_above_hull_meV_per_atom": 0, "magnetic_order": "none"}, "notes_on_the_results": {"notes": ["The zone's boundary is listed only where a wave doubles the cell. The softest mode there has 43% of its kinetic energy on Br, 40% on As and 17% on S, and moves the atoms mostly along b.", "The displacements are rough, since they rest on long waves that slide layers, chains or molecules past one another."]}, "run_times": {"this_property": ["r²SCAN+rVV10 single point (12 atoms, 96 k-points): 25 s on 4 vCPUs (Intel Xeon).", "r²SCAN+rVV10 single point, 81 runs: from 8 s (12 atoms, 96 k-points) to 86 s (24 atoms, 48 k-points) on 16 vCPUs, summing to 31 min.", "r²SCAN DFPT permittivity and Born charges with their ground state (12 atoms, 60 k-points, further k-points of its own for the field's response): 24 s on 16 vCPUs (Intel Xeon).", "phonopy, phonon spectrum and thermal properties from given force constants (12 atoms): 3 s on 4 vCPUs (AMD EPYC).", "phonopy, phonon density of states from given force constants (12 atoms): 2 s on 4 vCPUs (AMD EPYC).", "phonopy, phonon dispersion from given force constants (12 atoms): 2 s on 4 vCPUs (AMD EPYC).", "Together these used 8.3 vCPU-hours."]}}